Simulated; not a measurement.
{"formula": "MgV4O10", "space_group": "Pm", "property": "magnetic ground state among collinear orders", "method": {"name": "r²SCAN+U (U = 1 eV on V)", "program": "dft", "known_error": "On oxides and halides with a U in our tests, it told rightly whether a magnet has a net moment or is an antiferromagnet in 158 of 184, missed measured ordered moments by 0.3 μB on average, and gave an order to 10 of 11 that really have none. Its competing phases and elements may have used any of our builds. Put on one zero, their energies agreed within 0.13 meV per atom in nine of ten, but about one magnetic run in fifty ended in another state."}, "notes": ["The moments are spins alone, and a site's is that within a sphere whose radius is about 0.4 of its atom's shortest bond.", "A label such as V1 counts that element's sites, in the structure's order.", "A U can give moments to a compound with one d electron that really has none, as it does the metal SrVO₃, and VO₂, whose ions really pair."], "caution": "Some of these results are doubtful; see the notes after them.", "values": {"magnetic_order": "antiferromagnetic", "kind_of_order_is_decided_in_this_method": true, "net_moment_μB_per_formula_unit": 0.0, "site_moments_μB": {"V1": [0.68, -0.68], "V2": [0.04, -0.04], "V3": [0.65, -0.65], "V4": [0.08, -0.08], "O5": [0.07, -0.07], "O6": [0.06, -0.06], "O8": [0.04, -0.04], "O10": [0.03, -0.03]}, "list_of_orders": [{"order": "the ground state's order (spins opposed in half of the V1–V3 pairs at 3.03 Å, all of the V1–V1 pairs at 3.65 Å, all of the V3–V3 pairs at 3.65 Å, half of the V1–V3 pairs at 5.66 Å and none of the V1–V1 pairs at 6.23 Å)", "energy_meV_per_magnetic_atom": -20}, {"order": "spins opposed in half of the V1–V3 pairs at 3.03 Å, all of the V1–V1 pairs at 3.65 Å, all of the V3–V3 pairs at 3.65 Å, half of the V1–V3 pairs at 5.66 Å and all of the V1–V1 pairs at 6.23 Å", "energy_meV_per_magnetic_atom": -19.8}, {"order": "parallel spins", "energy_meV_per_magnetic_atom": 0}]}, "structure": {"cell": {"a": 6.23, "b": 3.655, "c": 7.744, "beta": 91.2}, "sites": [["Mg", "1a", 0, 0, 0], ["V", "1a", 0.1381, 0, 0.3646], ["V", "1a", 0.5628, 0, 0.1705], ["V", "1b", 0.0876, 0.5, 0.6712], ["V", "1b", 0.5373, 0.5, 0.5089], ["O", "1a", 0.0879, 0, 0.6105], ["O", "1a", 0.2874, 0, 0.1353], ["O", "1a", 0.4917, 0, 0.4409], ["O", "1a", 0.6699, 0, 0.9809], ["O", "1a", 0.9048, 0, 0.2538], ["O", "1b", 0.0352, 0.5, 0.8873], ["O", "1b", 0.196, 0.5, 0.4131], ["O", "1b", 0.3989, 0.5, 0.694], ["O", "1b", 0.5856, 0.5, 0.2411], ["O", "1b", 0.7898, 0.5, 0.5773]], "relaxed_in": "r²SCAN+U (U = 1 eV on V)", "starting_structure": "a calculated one from the Materials Project"}, "ground_state": {"method": "r²SCAN+U", "program": "dft", "energy_above_hull_meV_per_atom": 60}, "notes_on_the_results": {"notes": ["By their coarse meshes of k-points, the list's energies can be several meV off.", "Another structure of this formula, one from the Materials Project in space group P-1, lies 40 meV per atom below the crystal.", "Spins are opposed in half of the V1–V3 pairs at 3.02 Å and in all of the V1–V1 pairs at 3.65 Å. The spins form alternating (012) layers, 2.7 Å apart. The pairs that O bridges at over 140° are V–O–V at 3.65 Å (149 to 151°), all opposed.", "This is the lowest state found from 11 collinear starts. The list's distances and energies, per magnetic atom, are from rougher runs with fewer k-points, on the structure relaxed from parallel spins. With the two compared states relaxed and with the full k-points, this state lies 24 meV per magnetic atom below parallel spins. The list leaves out further states, from +0.1 up. The atoms that count as magnetic here are half of the V.", "The electrons with a U may settle in several states, and this is the lowest that a search found in this cell."]}}